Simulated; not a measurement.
{"formula": "MgAl2Te4", "space_group": "I-4", "property": "lattice thermal conductivity", "of": {"temperature_K": 600}, "method": {"name": "the phonons' Boltzmann equation with three-phonon, four-phonon and isotope scattering, and wave-like tunnelling between branches, on forces from r²SCAN+rVV10", "program": "The DFT code, phono3py 4.13 and FourPhonon 1.3, with our own scripts for the force constants", "known_error": "In our test of r²SCAN near 300 K on 44 crystals that are bonded in three dimensions, it lay typically 13% above single crystals' measured values and 50% above polycrystals', and one in ten was off by a factor of 2."}, "notes": ["The crystal is taken as perfectly ordered, and any mixing of its elements on one kind of site, as in a solid solution, would usually lower the conductivity, and greatly if their masses differ widely.", "The conductivity is a mean over directions, for the perfect lattice as it is at 0 K, whether or not that survives to this temperature.", "The force constants were fitted to the forces in 206 randomly displaced supercells, with Born charges found by perturbation theory with r²SCAN.", "The strongest bonds set the cubic forces' share, which says little of a loosely held atom.", "The carriers' medians are weighted by the heat that each mode carries, and that of the free path needn't be the product of the other two. These medians follow whichever modes still carry the heat, so more scattering can raise them.", "Branches are counted from the lowest at each wavevector.", "The phonons' mesh has 1,694 wavevectors, and a listed mode's share of the heat is that of all its equivalent wavevectors together. The modes nearest Γ also stand for the longer waves that the mesh misses, so their shares, and those of the lowest frequencies, depend on the mesh. The four-phonon rates are sampled at random, so the lifetime and share of a mode that is scattered mostly that way can be far off.", "Tunnelling between branches is in the conductivity, and is left out of the shares of the heat and of the medians.", "Wavevectors q are in the reciprocal axes of the conventional cell.", "The values leave out spin–orbit coupling.", "The remaining notes are on the crystal's structure and ground state.", "The gap in r²SCAN+rVV10 is typically 20 to 30% too narrow, by our tests.", "With spin–orbit coupling a gap in r²SCAN+rVV10 is usually too narrow, so it needn't be nearer the real one than the gap without."], "caution": "The crystal's structure or ground state is in some doubt; see the notes after the results.", "values": {"conductivity_W_per_m_K": 2.4, "conductivity_by_axis_W_per_m_K": {"a": 2.2, "b": 2.2, "c": 2.8}, "isotopically_pure_conductivity_W_per_m_K": 2.4, "conductivity_in_100_nm_grains_W_per_m_K": 1.7, "conductivity_by_axis_within_one_100_nm_grain_W_per_m_K": {"a": 1.5, "b": 1.5, "c": 2.0}, "frequency_below_which_heat_is_carried_in_100_nm_grains_cm-1": {"50%": 40, "90%": 83}, "percent_of_heat_by_the_lowest_three_branches_in_100_nm_grains": 68, "lattice_thermal_diffusivity_mm2_per_s": 1.9, "isochoric_heat_capacity_MJ_per_m3_K": 1.26, "heat_carriers": {"median_free_path_nm": 35, "median_speed_km_per_s": 1.8, "median_lifetime_ps": 17, "percent_of_heat_capacity_that_carries_half_the_heat": 1.6}, "frequency_below_which_heat_is_carried_cm-1": {"50%": 34, "90%": 79}, "percent_of_heat_by_frequency_cm-1": {"0 to 10": 6, "10 to 20": 16, "20 to 30": 19, "30 to 40": 22, "40 to 50": 10, "50 to 60": 5, "60 to 70": 5, "70 to 80": 8, "80 to 90": 4, "90 to 100": 1, "over 100": 4}, "percent_of_heat_by_branch": {"1": 31, "2": 26, "3": 19, "4": 2, "5": 2, "6": 4, "7 to 21": 15}, "modes_that_carry_the_most_heat": [{"branch": 1, "at": "q = (1/11, 0, 0)", "equivalent_wavevectors": 4, "frequency_cm-1": 10, "speed_km_per_s": 2.0, "lifetime_ps": 150, "percent_of_heat": 2.4}, {"branch": 3, "at": "q = (1/11, 0, 1/7)", "equivalent_wavevectors": 8, "frequency_cm-1": 24, "speed_km_per_s": 3.6, "lifetime_ps": 31, "percent_of_heat": 2.4}, {"branch": 3, "at": "q = (1/11, 0, 0)", "equivalent_wavevectors": 4, "frequency_cm-1": 16, "speed_km_per_s": 3.1, "lifetime_ps": 58, "percent_of_heat": 2.2}, {"branch": 2, "at": "q = (1/11, 0, 1/7)", "equivalent_wavevectors": 8, "frequency_cm-1": 15, "speed_km_per_s": 2.3, "lifetime_ps": 58, "percent_of_heat": 1.9}, {"branch": 2, "at": "q = (1/11, 0, 0)", "equivalent_wavevectors": 4, "frequency_cm-1": 12, "speed_km_per_s": 2.4, "lifetime_ps": 89, "percent_of_heat": 1.9}, {"branch": 1, "at": "q = (1/11, 0, 1/7)", "equivalent_wavevectors": 8, "frequency_cm-1": 9, "speed_km_per_s": 1.6, "lifetime_ps": 120, "percent_of_heat": 1.7}, {"branch": 1, "at": "q = (1/11, 1/11, 1/7)", "equivalent_wavevectors": 8, "frequency_cm-1": 14, "speed_km_per_s": 2.1, "lifetime_ps": 73, "percent_of_heat": 1.7}, {"branch": 3, "at": "q = (0, 0, 1/7)", "equivalent_wavevectors": 2, "frequency_cm-1": 13, "speed_km_per_s": 3.3, "lifetime_ps": 95, "percent_of_heat": 1.5}], "heat_capacity_weighted_anharmonic_linewidth_percent_of_frequency": 2.0, "that_linewidth_without_four_phonon_scattering_percent": 0.9, "cubic_forces_at_classical_thermal_displacements_percent_of_harmonic": 26, "four_phonon_percent_of_heat_carrying_phonons_scattering": 16, "tunnelling_percent_of_conductivity": 3}, "structure": {"cell": {"a": 6.194, "c": 11.756}, "sites": [["Mg", "2a", 0, 0, 0], ["Al", "2b", 0, 0, 0.5], ["Al", "2c", 0, 0.5, 0.25], ["Te", "8g", 0.23, 0.2462, 0.6359]], "relaxed_in": "r²SCAN+rVV10", "starting_structure": "a calculated one, made by putting other elements into a structure from the Materials Project or the Crystallography Open Database and relaxing it with the learned potential PET-OMat"}, "ground_state": {"method": "r²SCAN+rVV10", "program": "dft", "energy_above_hull_meV_per_atom": 0, "magnetic_order": "none"}, "notes_on_the_results": {"notes": ["The conductivity would be 22% higher without four-phonon scattering, and 2% lower in the relaxation-time approximation.", "Our own correction for the longest sound waves, which phono3py's mesh samples poorly, gives 8% of the conductivity.", "The grains' walls are taken to scatter every phonon. The conductivity in grains includes 0.08 W/(m K) of tunnelling, which was calculated again with the walls' scattering added to the modes' widths. The values by axis within one grain include tunnelling.", "Tunnelling isn't calculated again for the mean values without four-phonon scattering and with one isotope of each element, but is held at 0.08 W/(m K).", "By the fitted force constants, the lowest optical mode at Γ is 61 cm⁻¹, with 91% of its kinetic energy on Te; and the lowest mode of the waves that double the cell, at q = (1/2, 1/2, 0), is 39 cm⁻¹, with 85% of its kinetic energy on Te. Under 40 cm⁻¹ the fit can be off by tens of cm⁻¹, and can hide a weak instability. A mode can be low because its atoms are heavy, so these shares needn't show which atom is held most loosely.", "A separate calculation of its harmonic spectrum, by frozen waves, found no imaginary mode at its own wavevectors.", "The remaining notes are on the crystal's structure and ground state.", "Learned potentials relaxed some other structures of this formula and put them higher, and DFT didn't calculate them, so one may still be lower."]}, "run_times": {"this_property": ["Drawing of randomly displaced supercells: 1 s on 4 vCPUs (AMD EPYC).", "r²SCAN+rVV10 single point, 156 runs: from 6 s (35 atoms, 6 k-points) to 19 s (35 atoms, 12 k-points) on 16 vCPUs (AMD EPYC), summing to 29 min.", "r²SCAN+rVV10 single point, 54 runs (21 atoms): from 15 s (9 k-points) to 24 s (12 k-points) on 4 vCPUs (AMD EPYC), summing to 16 min.", "r²SCAN DFPT permittivity and Born charges with their ground state (7 atoms, 75 k-points, further k-points of its own for the field's response): 19 s on 16 vCPUs (AMD EPYC).", "phono3py and FourPhonon, phonon Boltzmann transport with three-phonon scattering and randomly sampled four-phonon processes, after a fit of force constants to given forces (7 atoms, 1,694 three-phonon q-points): 4.5 min on 16 vCPUs (AMD EPYC).", "Together these used 10 vCPU-hours."]}}